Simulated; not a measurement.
{"material": "amorphous Si₅₂B₂₈Ge₁₂Sr₈ oxide", "nominal_atomic_percent": {"B": 10.07, "Ge": 4.32, "O": 64.03, "Si": 18.71, "Sr": 2.88}, "how_its_cells_were_made": "The learned potential PET-MAD-S 1.6 cooled 6 melts of about 100 atoms (starting temperature 4000 to 4500 K) at 110 to 120 K/ps, with its pressure corrected to DFT's, to 45% of their starting temperature, and then to 300 K in a few ps. VASP, in r²SCAN+rVV10 without spin, then relaxed each glass's atoms and volume at 0 K. Springs kept the hot anions from pairing. So fast a quench leaves more disorder than a real glass has, and the composition may really crystallise or unmix.", "cells": 6, "density": {"method": "The volume that VASP's r²SCAN+rVV10 gave after the learned potential's quench.", "known_error": "It was 4% from the measured density (root mean square) in 45 oxide glasses and dense films.", "g_per_cm3": 2.57}, "thermal_conductivity": {"method": "Calculated by the harmonic theory of Allen and Feldman, in r²SCAN+rVV10 without spin, by our plane-wave PAW DFT code. That relaxed each cell's atoms again at its volume, to 0.003 eV/Å, and found its force constants by perturbation theory, at 500 eV and Γ. They were interpolated to 4×4×4 wavevectors, with the long-ranged forces of the Born charges. A mode's diffusivity sums its couplings to the others by the heat flux, and we gave that sum's delta function a Gaussian's standard deviation of 1.5 to 1.6 meV, which is four spacings of the lower half of the modes. The modes have Bose–Einstein statistics, and the structure is frozen at every temperature. Anharmonicity, the long free paths of sound waves, any electrons' heat and a film's interfaces are left out.", "known_error": "It usually reads low, and it failed its check on films. For about 55 bulk oxide glasses at room temperature, it gave a median 0.8 of the measured value, and 0.65 to 1.1 for eight in ten. About a quarter of those were measured as diffusivities, which we multiplied by our own heat capacities. For 19 oxide and nitride films the median was 0.8 too, but that range was 0.5 to 1.6, and it predicted the changes between one laboratory's films no better than assuming none. In–Zn and In–Ga–Zn oxides read 0.45 to 0.75, and no oxide of Hf or Zr could be checked. Other temperatures are nearly unchecked, and the cold values can be much lower still, as Si₃N₄'s was at 100 K.", "numerical_tests": "In tests on three to fourteen oxide cells each, other k-points, a higher cutoff or HSE06 moved the value at 300 K by under 2%. Twice the atoms moved Al₂O₃'s by 2%, and SiO₂'s by −1 ± 8%. VASP's force constants, with our own sum, agreed within 3% in two cells.", "cautions": ["Some of these results are doubtful; see the notes after them."], "at_300_k_w_per_m_k": 0.671, "its_standard_error_over_the_cells": 0.02, "by_cell_at_300_k_w_per_m_k": {"1": 0.768, "2": 0.642, "3": 0.667, "4": 0.614, "5": 0.618, "6": 0.716}, "thermal_diffusivity_at_300_k_mm2_per_s": 0.39, "by_temperature_w_per_m_k": {"100 K": 0.373, "150 K": 0.491, "200 K": 0.57, "250 K": 0.627, "300 K": 0.671, "400 K": 0.732, "500 K": 0.773, "600 K": 0.8}, "notes_on_the_results": {"cautions": ["In cell 5, some interpolated modes away from Γ are imaginary, and are left out."]}}, "minimum_thermal_conductivity": {"method": "Cahill and Pohl's formula, for comparison, with the speeds of sound from Voigt's averages of VASP's r²SCAN+rVV10 elastic constants. For those a learned potential proposed how the ions follow a strain.", "known_error": "For about 75 oxides and nitrides, the value at 300 K was a median 1.0 times the measured one, and 0.7 to 1.6 for eight in ten. Such cells' Young's moduli average about a fifth under the measured ones, so the speeds are probably a tenth low.", "longitudinal_and_transverse_speeds_km_per_s": [4.83, 2.84], "at_300_k_w_per_m_k": 0.9, "at_high_temperature_w_per_m_k": 0.99}, "thermodynamics": {"method": "Our harmonic sums over the same r²SCAN+rVV10 modes of our DFT code, at constant volume.", "known_error": "They weren't checked against measurements. They leave out anharmonicity, expansion, the glass transition and the configurational entropy.", "heat_capacity_j_per_g_k": {"100 K": 0.265, "150 K": 0.393, "200 K": 0.501, "250 K": 0.591, "300 K": 0.669, "400 K": 0.788, "500 K": 0.872, "600 K": 0.93}, "vibrational_entropy_at_300_k_j_per_k_and_mole_of_atoms": 15.4, "zero_point_energy_mev_per_atom": 105.0}, "vibrations": {"method": "Our sums over the same harmonic r²SCAN+rVV10 modes and Allen–Feldman diffusivities of our DFT code, with the cells pooled. A participation ratio is 1 where all atoms share a mode's energy equally.", "known_error": "They weren't checked against measurements. In four cells of various glasses, VASP's wavenumbers agreed within about 5 cm⁻¹ (root mean square). So small a cell describes the lowest band poorly, and overstates a localised mode's participation ratio.", "columns": ["per cent of the modes", "their mean diffusivity in mm²/s", "per cent of the conductivity at 300 K", "their mean participation ratio at Γ", "per cent of the infrared intensity at Γ, by the Born charges of every cell"], "by_wavenumber_per_cm": {"0 to 100": [8.4, 0.688, 24.7, 0.32, 0.2], "100 to 200": [12.6, 0.561, 29.2, 0.4, 0.8], "200 to 300": [11.5, 0.416, 18.4, 0.4, 1.7], "300 to 400": [11.0, 0.31, 11.6, 0.41, 3.1], "400 to 500": [9.7, 0.237, 6.9, 0.37, 6.5], "500 to 600": [6.0, 0.176, 2.6, 0.31, 3.3], "600 to 700": [7.1, 0.169, 2.4, 0.23, 3.8], "700 to 800": [5.8, 0.163, 1.6, 0.23, 3.8], "800 to 900": [4.8, 0.091, 0.6, 0.15, 6.7], "900 to 1000": [4.5, 0.094, 0.4, 0.11, 11.0], "1000 to 1100": [6.3, 0.178, 0.8, 0.16, 22.7], "1100 to 1200": [5.6, 0.21, 0.6, 0.15, 12.6], "1200 to 1300": [1.8, 0.109, 0.1, 0.07, 4.7], "1300 to 1400": [2.7, 0.151, 0.1, 0.07, 10.4], "1400 to 1500": [2.0, 0.188, 0.1, 0.05, 8.2], "1500 to 1600": [0.2, 0.056, 0.0, 0.02, 0.6]}}, "dielectric_response": {"method": "Perturbation theory in r²SCAN+rVV10 by our DFT code, on a shifted 2×2×2 mesh, with the ions' part from the harmonic modes at Γ. One soft mode can dominate that part in a cell, so these are medians over every cell.", "known_error": "These weren't themselves checked against measurements. In 356 oxide cells both constants were a median 2% above those of a method in VASP, whose static constant erred by about 25% against measured oxides. That one was 1.6 to 1.8 times too high for five of nine films with much La or Zr, and only 0.4 to 0.6 of the four highest measured constants, those of Nb₂O₅, SrTa₂O₆, LaLuO₃ and a bismuth borate.", "electronic_dielectric_constant": 2.29, "static_dielectric_constant": 4.93, "mean_born_charges_e": {"B": 2.23, "Ge": 3.23, "O": -1.62, "Si": 3.24, "Sr": 2.41}}, "run_times": ["r²SCAN+rVV10 relaxation, perturbation theory with a field and Allen–Feldman sums in our DFT code, 6 runs (98 to 100 atoms): 390 to 486 s each on 16 vCPUs (AMD EPYC)."]}